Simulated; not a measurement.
{"formula": "Ti6RuSn2", "space_group": "P-62m", "property": "plasma frequency and Fermi velocity", "method": {"name": "r²SCAN", "program": "The DFT code and BoltzTraP2 26.3.1", "known_error": "In our tests on 28 metals, its plasma frequencies missed the measured ones by 13% in the median and were mostly too high, most of all in the magnets Fe and FeSn, at 1.7 and 2.6 times the measured."}, "notes": ["BoltzTraP2 interpolated the bands from 795 irreducible k-points. The sums over the Fermi surface are at 300 K, without spin–orbit coupling. The plasma frequency is Drude's, unscreened. All electrons are taken to have one mean free path λ, which isn't calculated. Correlations that make electrons heavier are left out.", "These are the figures of the magnetic order that is given, and can change much with that order."], "caution": "The crystal's structure or ground state is in some doubt; see the notes after the results.", "values": {"plasma_frequency_eV": 2.27, "rms_fermi_velocity_1e5_m_per_s": 1.89, "resistivity_times_mean_free_path_1e-16_ohm_m2": 19.9, "lowest_plasma_frequency_eV": 1.44, "highest_plasma_frequency_eV": 3.36, "resistivity_times_mean_free_path_along_best_axis_1e-16_ohm_m2": 10.1, "resistivity_times_mean_free_path_along_worst_axis_1e-16_ohm_m2": 38.4}, "structure": {"cell": {"a": 7.652, "c": 3.172}, "sites": [["Ti", "3f", 0.3825, 0, 0], ["Ti", "3g", 0.7457, 0, 0.5], ["Ru", "1a", 0, 0, 0], ["Sn", "2d", "1/3", "2/3", 0.5]], "relaxed_in": "r²SCAN", "starting_structure": "a calculated one from the Alexandria database"}, "ground_state": {"method": "r²SCAN", "program": "dft", "energy_above_hull_meV_per_atom": 104, "magnetic_order": "antiferromagnetic"}, "notes_on_the_results": {"notes": ["The plasma frequency is 1.44 eV in the ab plane and 3.36 along c, with a root mean square of 2.27. On their own k-mesh, these sums have 0.98 states per eV and atom at the Fermi level.", "The resistivity times λ is 38.4 × 10⁻¹⁶ Ω m² in the ab plane and 10.1 along c, with a harmonic mean of 19.9.", "The remaining notes are on the crystal's structure and ground state.", "Only some starts reach its moments, and DFT often gives such a metal moments that the real one lacks, so this one's may not be real."]}, "run_times": {"this_property": ["r²SCAN single point with band energies, 8 runs (18 atoms, 512 k-points, spin-polarised): from 2.4 min (bands at 48 k-points) to 6.5 min (bands at 320 k-points) on 16 vCPUs (Intel Xeon), summing to 38 min.", "BoltzTraP2, band interpolation and Boltzmann transport, 4 runs (18 atoms): from 5 s (28 bands, 48 irreducible k-points) to 12 s (28 bands, 795 irreducible k-points) on 4 vCPUs (AMD EPYC), summing to 29 s.", "Together these used 10 vCPU-hours."]}}